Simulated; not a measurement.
{"formula": "NaLiReBr6", "space_group": "P-31c", "property": "band gap", "method": {"name": "HSE06, without phonons or spin–orbit coupling", "program": "dft", "known_error": "In our one test on a magnet of a 4d or 5d metal HSE06's gap was about 2 eV wider than the measured one, and in 44 magnetic insulators of 3d metals it missed by 0.7 eV on average."}, "notes": ["Whether the gap is direct is judged in the zone of the magnetic cell, which is twice as large as the crystal's primitive cell and folds its bands.", "Excitations within a partly filled d shell can absorb light far below this gap.", "Spin–orbit coupling, which is left out, may change this gap.", "The remaining notes are on the crystal's structure and ground state.", "The magnetic orders were compared without spin–orbit coupling, which is strong on Re, and can change which is lowest.", "r²SCAN+rVV10 can choose the wrong magnetic order, or give one to a crystal that really has none."], "caution": "The crystal's structure or ground state is in some doubt; see the notes after the results.", "structure": {"cell": {"a": 6.684, "c": 12.546}, "sites": [["Na", "2b", 0, 0, 0], ["Li", "2c", "1/3", "2/3", 0.25], ["Re", "2d", "2/3", "1/3", 0.25], ["Br", "12i", 0.0182, 0.3677, 0.6338]], "relaxed_in": "r²SCAN+rVV10", "starting_structure": "a calculated one from the Alexandria database"}, "values": {"band_gap_eV": 2.71, "gap_type": "indirect", "least_direct_gap_eV": 2.74, "band_gap_with_spin_orbit_eV": null}, "ground_state": {"method": "r²SCAN+rVV10", "program": "dft", "energy_above_hull_meV_per_atom": 20, "band_gap_eV": 1.75, "band_gap_with_spin_orbit_eV": 1.54, "magnetic_order": "antiferromagnetic"}, "notes_on_the_results": {"notes": ["HSE06 with spin–orbit coupling isn't set up here for magnets. The change that the coupling makes in r²SCAN+rVV10 would leave a gap of 2.50 eV, but what it does to this partly filled shell there needn't hold in HSE06.", "The remaining notes are on the crystal's structure and ground state.", "The ground state's band edges weren't searched for again with spin–orbit coupling, so its gap with that may be too wide."]}, "run_times": {"this_property": ["HSE06 single point with band energies (36 atoms, 6 k-points, bands at 6 k-points, spin-polarised): 4.5 min on 32 vCPUs (Intel Xeon)."]}}